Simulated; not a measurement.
{"formula": "Ba2ScAlS5", "space_group": "Cmc2_1", "property": "piezoelectric response", "method": {"name": "r²SCAN+rVV10, from the Berry phases and stresses of strained cells, the Born charges and the vibrations at Γ, at 0 K, with the response to a field in r²SCAN", "program": "dft", "known_error": "In our tests of r²SCAN on three crystals like wurtzite, d₃₃ was 2 to 20% from the measured one, and a soft crystal's coefficients, or those whose electrons' and atoms' parts largely cancel, can be much further off."}, "notes": ["The coefficients are the independent ones of one domain, in Voigt's notation, with x along a and y in the plane of a and b. e is for a held strain, and d for a free crystal. Both change sign in the inverted crystal.", "The remaining notes are on the crystal's structure and ground state.", "The gap in r²SCAN+rVV10 is typically 20 to 30% too narrow, by our tests."], "structure": {"cell": {"a": 3.941, "b": 17.802, "c": 12.74}, "sites": [["Ba", "4a", 0, 0.119, 0], ["Ba", "4a", 0, 0.1318, 0.3665], ["Sc", "4a", 0, 0.2084, 0.6605], ["Al", "4a", 0, 0.438, 0.2506], ["S", "4a", 0, 0.0507, 0.654], ["S", "4a", 0, 0.2945, 0.0309], ["S", "4a", 0, 0.3148, 0.3021], ["S", "4a", 0, 0.3452, 0.6802], ["S", "4a", 0, 0.4995, 0.4004]], "relaxed_in": "r²SCAN+rVV10", "starting_structure": "a calculated one from the Alexandria database"}, "values": {"largest_longitudinal_e_C_per_m2": 0.11, "largest_longitudinal_d_pC_per_N": 6.1, "largest_shear_d_pC_per_N": 11.5, "size_of_hydrostatic_d_pC_per_N": 1.4, "largest_longitudinal_g_mV_m_per_N": 55.8, "largest_thickness_coupling_k2_percent": 0.2, "largest_shear_thickness_coupling_k2_percent": null, "largest_clamped_film_e31f_C_per_m2": 0.37, "largest_harvesting_figure_GPa": 1.3, "e_C_per_m2": {"e15": 0.06, "e24": -0.01, "e31": -0.1, "e32": 0.3, "e33": -0.11}, "d_pC_per_N": {"d15": 1.4, "d24": -0.4, "d31": -1.4, "d32": 8.9, "d33": -6.1}, "elastic_constants_GPa": {"C11": 108, "C12": 30.2, "C13": 35.2, "C22": 65.7, "C23": 40.1, "C33": 69.3, "C44": 20.4, "C55": 41.1, "C66": 33.9}}, "ground_state": {"method": "r²SCAN+rVV10", "program": "dft", "energy_above_hull_meV_per_atom": 21, "magnetic_order": "none"}, "notes_on_the_results": {"notes": ["The longitudinal e is largest in size along c, at −0.11 C/m². Of that, −0.05 comes from the electrons with the atoms held, and −0.06 from the atoms' shifts, to which the vibration at 48 cm⁻¹ (57% Ba and 33% S, by kinetic energy) gives −0.13.", "A plate's most nearly longitudinal thickness vibration has a coupling k² of up to 0.2%, with the plate's normal along c. Along it, the static permittivity with the cell held is 11.9, and the stiffness against stretching is 69 GPa. A shear thickness vibration's k² is too unsure to count as a result, since a small error in the forces would change it by more than a quarter.", "In a film that its substrate holds in the plane, the transverse coefficient e₃₁,f, which is the charge on its faces for a stretch in the plane, is up to 0.37 C/m² in size, with the film's normal along c. With that normal, e₃₁,f is +0.37 C/m² for a stretch along (x, y, z) = (0.00, 1.00, 0.00), against −0.04 for one across that. Of the +0.37, −0.07 comes from the electrons with the atoms held, and +0.44 from the atoms' shifts. The harvesting figure e₃₁,f²/ε is up to 1.3 GPa, with the normal along c, where the film's relative permittivity is 11.9.", "In size, the largest longitudinal d is 6.1 pC/N, along c. The largest voltage coefficient g of a plate with electrodes on its faces, which is d over the free crystal's permittivity, both along its normal, is 55.8 mV m/N, along c. The largest shear coefficient of any cut is 11.5 pC/N in size, with the field along (x, y, z) = (0.00, 0.58, 0.81), and the shear in a plane that contains the field. The hydrostatic coefficient, which is the polarisation that an equal pressure on all sides gives, is 1.4 pC/N in size. For a field along the polar axis, in whichever sense gives the larger result, the least of the three principal strain coefficients is −6.1 pC/N.", "Those oversensitive figures came out as follows: the shear k² 1.6%."]}, "run_times": {"this_property": ["r²SCAN+rVV10 finite-difference Γ-point phonons with their ground state (18 atoms, 40 k-points): 3.5 min on 16 vCPUs (Intel Xeon).", "r²SCAN DFPT permittivity and Born charges with their ground state (18 atoms, 40 k-points, further k-points of its own for the field's response): 29 s on 16 vCPUs (AMD EPYC).", "r²SCAN+rVV10 single point with Berry-phase polarisation, 7 runs (18 atoms, 98 k-points): 14 to 30 s each on 16 vCPUs, summing to 2.6 min.", "Together these used 1.8 vCPU-hours."]}}